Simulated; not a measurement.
{"material": "amorphous Si₅₆B₃₂Mg₁₂ oxide", "nominal_atomic_percent": {"B": 11.76, "Mg": 4.41, "O": 63.24, "Si": 20.59}, "how_its_cells_were_made": "The learned potential PET-MAD-S 1.6 cooled 6 melts of about 102 atoms (starting temperature 4100 to 4400 K) at 110 to 120 K/ps, with its pressure corrected to DFT's, to 45% of their starting temperature, and then to 300 K in a few ps. VASP, in r²SCAN+rVV10 without spin, then relaxed each glass's atoms and volume at 0 K. Springs kept the hot anions from pairing. So fast a quench leaves more disorder than a real glass has, and the composition may really crystallise or unmix.", "caution": "Some of these results are doubtful; see the notes after them.", "cell": "Number 3 of 6. One cell's values scatter about the glass's.", "atoms_in_the_cell": {"B": 12, "Mg": 4, "O": 64, "Si": 21}, "structure": {"method": "A learned potential's quench, last relaxed in r²SCAN+rVV10 by our DFT code.", "cubic_cell_side_angstrom": 11.096, "positions_angstrom": {"B": [[6.4, 5.28, 1.16], [9.81, 8.62, 7.95], [3.97, 4.1, 8.65], [4.03, 4.78, 1.52], [6.15, 0.29, 2.01], [3.89, 9.07, 5.02], [0.55, 0.95, 7.48], [2.77, 0.0, 4.17], [1.24, 9.91, 8.58], [6.43, 8.11, 10.7], [3.29, 3.34, 10.89], [2.56, 9.85, 10.65]], "Mg": [[0.97, 3.41, 9.54], [5.49, 6.74, 3.59], [5.25, 3.91, 5.87], [8.39, 6.93, 2.78]], "O": [[2.06, 9.38, 7.57], [2.65, 5.22, 5.15], [10.82, 9.23, 8.3], [5.76, 0.79, 9.96], [2.23, 1.19, 4.52], [6.05, 5.67, 5.13], [6.41, 6.87, 8.21], [8.98, 1.32, 4.79], [1.54, 9.45, 9.88], [2.98, 3.52, 9.52], [1.8, 8.15, 3.05], [7.27, 5.03, 0.11], [9.4, 3.0, 6.72], [4.8, 8.71, 4.01], [8.71, 5.92, 9.25], [5.4, 7.21, 10.56], [11.08, 0.46, 6.32], [7.26, 8.28, 3.69], [8.17, 5.57, 6.7], [3.03, 4.34, 0.71], [2.78, 9.16, 0.74], [0.44, 1.6, 2.55], [2.7, 10.64, 2.9], [8.26, 10.96, 10.4], [5.29, 4.5, 1.13], [8.98, 10.14, 1.77], [1.7, 6.83, 7.01], [7.28, 3.51, 5.36], [4.22, 3.68, 7.44], [4.97, 0.21, 1.36], [10.37, 10.29, 4.1], [4.63, 5.15, 9.27], [0.61, 2.37, 7.63], [3.37, 10.32, 5.13], [6.63, 6.24, 2.07], [6.98, 10.27, 8.21], [0.46, 9.93, 1.74], [9.52, 6.15, 0.8], [0.34, 5.02, 10.43], [6.31, 10.8, 3.24], [3.84, 7.54, 8.44], [10.53, 3.79, 1.51], [0.37, 4.76, 6.61], [6.35, 9.99, 5.66], [2.0, 3.55, 3.2], [7.72, 7.7, 10.92], [3.79, 5.43, 2.74], [8.77, 7.94, 7.65], [10.22, 8.0, 2.88], [0.25, 2.79, 4.93], [0.46, 6.54, 4.62], [0.67, 6.05, 1.94], [8.84, 10.31, 6.31], [7.22, 0.94, 1.45], [1.02, 0.21, 8.47], [3.65, 8.09, 5.91], [3.36, 10.91, 10.34], [8.62, 5.55, 4.08], [3.96, 2.24, 0.17], [9.71, 1.43, 0.76], [4.38, 3.37, 4.32], [1.0, 2.25, 11.06], [7.24, 1.28, 6.68], [6.15, 9.42, 10.55]], "Si": [[11.04, 2.28, 1.14], [9.86, 0.05, 5.36], [2.79, 7.99, 7.29], [5.03, 6.67, 9.08], [6.81, 10.67, 9.76], [10.97, 3.24, 6.41], [1.31, 5.83, 5.82], [8.58, 0.34, 0.83], [7.59, 5.19, 5.2], [1.98, 9.46, 2.09], [6.3, 9.46, 4.11], [1.25, 2.25, 3.77], [7.96, 6.51, 7.95], [8.33, 6.17, 10.81], [4.5, 0.76, 10.99], [0.54, 7.12, 3.12], [8.22, 2.29, 5.86], [7.31, 10.74, 6.71], [10.25, 9.65, 2.62], [3.23, 4.33, 3.9], [10.92, 5.2, 0.81]]}}, "density": {"method": "The volume that VASP's r²SCAN+rVV10 gave after the learned potential's quench.", "known_error": "It was 4% from the measured density (root mean square) in 45 oxide glasses and dense films.", "g_per_cm3": 2.24}, "thermal_conductivity": {"method": "Calculated by the harmonic theory of Allen and Feldman, in r²SCAN+rVV10 without spin, by our plane-wave PAW DFT code. That relaxed the cell's atoms again at its volume, to 0.003 eV/Å, and found its force constants by perturbation theory, at 500 eV and Γ. They were interpolated to 4×4×4 wavevectors, with the long-ranged forces of the Born charges. A mode's diffusivity sums its couplings to the others by the heat flux, and we gave that sum's delta function a Gaussian's standard deviation of 1.6 meV, which is four spacings of the lower half of the modes. The modes have Bose–Einstein statistics, and the structure is frozen at every temperature. Anharmonicity, the long free paths of sound waves, any electrons' heat and a film's interfaces are left out.", "known_error": "It usually reads low, and it failed its check on films. For about 55 bulk oxide glasses at room temperature, it gave a median 0.8 of the measured value, and 0.65 to 1.1 for eight in ten. About a quarter of those were measured as diffusivities, which we multiplied by our own heat capacities. For 19 oxide and nitride films the median was 0.8 too, but that range was 0.5 to 1.6, and it predicted the changes between one laboratory's films no better than assuming none. In–Zn and In–Ga–Zn oxides read 0.45 to 0.75, and no oxide of Hf or Zr could be checked. Other temperatures are nearly unchecked, and the cold values can be much lower still, as Si₃N₄'s was at 100 K.", "at_300_k_w_per_m_k": 0.831, "along_x_y_and_z_at_300_k_w_per_m_k": [0.792, 0.866, 0.835], "by_temperature_w_per_m_k": {"100 K": 0.429, "150 K": 0.583, "200 K": 0.691, "250 K": 0.771, "300 K": 0.831, "400 K": 0.915, "500 K": 0.969, "600 K": 1.0}}, "dielectric_response": {"method": "Perturbation theory in r²SCAN+rVV10 by our DFT code, on a shifted 2×2×2 mesh, with the ions' part from the harmonic modes at Γ. One soft mode can dominate that part in a cell.", "known_error": "These weren't themselves checked against measurements. In 356 oxide cells both constants were a median 2% above those of a method in VASP, whose static constant erred by about 25% against measured oxides. That one was 1.6 to 1.8 times too high for five of nine films with much La or Zr, and only 0.4 to 0.6 of the four highest measured constants, those of Nb₂O₅, SrTa₂O₆, LaLuO₃ and a bismuth borate.", "electronic_dielectric_constant": 2.24, "static_dielectric_constant": 4.45, "mean_born_charges_e": {"B": 2.24, "Mg": 2.01, "O": -1.59, "Si": 3.19}}, "notes_on_the_results": {"caution": ["In this cell, as last relaxed in r²SCAN+rVV10 by our DFT code, boron has only two neighbours within 2 Å at 1 of 12 sites. The learned potential's fast quench often leaves such atoms, which a real glass needn't have. In r²SCAN+rVV10, cells with them typically have a harmonic mode at 1,800 to 2,100 cm⁻¹, which cells without them lack."]}, "run_times": ["r²SCAN+rVV10 relaxation, perturbation theory with a field and Allen–Feldman sums in our DFT code (101 atoms): 355 s on 16 vCPUs (AMD EPYC)."]}